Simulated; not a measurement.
{"formula": "Sc4TiPd5", "space_group": "P4/mmm", "property": "magnetic ground state among collinear orders", "method": {"name": "r²SCAN", "program": "dft", "known_error": "On metals with no moment on V to Ni or in an f shell in our tests, it told rightly whether a magnet has a net moment or is an antiferromagnet in 4 of 7, gave moments to 7 of 18 that have no magnetic order, and made weak magnets' moments several times too large. Its competing phases and elements may have used any of our builds. Put on one zero, their energies agreed within 0.13 meV per atom in nine of ten, but about one magnetic run in fifty ended in another state."}, "notes": ["The moments are spins alone, and a site's is that within a sphere whose radius is about 0.4 of its atom's shortest bond.", "A label such as Sc1 counts that element's sites, in the structure's order.", "The polarisation is averaged over about 0.1 eV.", "r²SCAN can give a metal moments that are too large, or that the real one lacks, and can choose the wrong order."], "caution": "Some of these results are doubtful; see the notes after them.", "structure": {"cell": {"a": 3.276, "c": 16.264}, "sites": [["Sc", "2g", 0, 0, 0.1941], ["Sc", "2g", 0, 0, 0.3978], ["Ti", "1a", 0, 0, 0], ["Pd", "1d", 0.5, 0.5, 0.5], ["Pd", "2h", 0.5, 0.5, 0.0896], ["Pd", "2h", 0.5, 0.5, 0.2954]], "relaxed_in": "r²SCAN", "starting_structure": "a calculated one from the Alexandria database"}, "values": {"magnetic_order": "ferromagnetic", "kind_of_order_is_decided_in_this_method": false, "net_moment_μB_per_formula_unit": 1.02, "magnetisation_T": 0.068, "site_moments_μB": {"Sc1": 0.05, "Ti": 0.6, "Pd2": 0.05}, "spin_polarisation_at_fermi_level_percent": 26, "list_of_orders": [{"order": "parallel spins", "energy_meV_per_magnetic_atom": 0}, {"order": "spins opposed in none of the Ti–Ti pairs at 3.28 Å and all at 16.26 Å", "energy_meV_per_magnetic_atom": 2.4}, {"order": "spins opposed in all of the Ti–Ti pairs at 3.28 Å and all at 16.26 Å", "energy_meV_per_magnetic_atom": 4.2}, {"order": "spins opposed in all of the Ti–Ti pairs at 3.28 Å and none at 16.26 Å", "energy_meV_per_magnetic_atom": 5.2}]}, "ground_state": {"method": "r²SCAN", "program": "dft", "energy_above_hull_meV_per_atom": 31}, "notes_on_the_results": {"notes": ["By their coarse meshes of k-points, the list's energies can be several meV off.", "The magnetic order is undecided, since the lowest states are too close to rank with confidence. One of them has opposed spins and no net moment, and the values are for another.", "This is the lowest state found from nine collinear starts. The list's distances and energies, per Ti, are from rougher runs with fewer k-points, on the structure relaxed from parallel spins. With the full k-points, and relaxed only where that promised a gain, the best other state of short period lies 1.5 meV per Ti higher. An order that turns over less often, as with two layers up and two down, or unevenly, as with one spin in four, lies closer to parallel spins, at +0.6 meV per Ti with the full k-points, but isn't counted as the best other state. The list leaves out further states, from +8.8 up."]}}